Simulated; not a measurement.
{"formula": "SrGa3Sn", "space_group": "Imm2", "property": "relaxed structure and formation energy", "method": {"name": "r²SCAN", "program": "dft", "known_error": "On alloys and other crystals with few anions or none in our tests, it missed measured formation enthalpies by 0.05 eV per atom and volumes by 1.5% on average. Its competing phases and elements may have used any of our builds. Put on one zero, their energies agreed within 0.13 meV per atom in nine of ten, but about one magnetic run in fifty ended in another state."}, "notes": ["A learned potential took the relaxation's first steps, and DFT finished it. No distortion of lower symmetry was looked for, except any that an order of spins or orbitals brings, so the crystal may be unstable against one.", "The values with spin–orbit coupling rest on a further run, with no atom moved. All the others leave it out.", "The hull is built from a list of measured and predicted phases of these elements, in the same method. Most of those were relaxed by a learned potential and then loosely by DFT, which in a few left the potential's cell as it was.", "The states at the Fermi level are averaged over about 0.1 eV.", "A label such as Ga1 counts that element's sites, in the structure's order.", "The formation energy is relative to fcc Sr (ferromagnetic in r²SCAN, unlike the real metal; the moments lower that metal by about 8 meV per Sr atom), α-Ga and grey Sn.", "Our list of phases has no other structure of this formula, so none was compared.", "r²SCAN puts grey tin, the reference for Sn, about 0.1 eV per atom too far below white tin, the metal (against the real difference in Mehl et al., arXiv:2010.07168). So a metal's formation energy can be about 0.1 eV too high for each Sn atom, as our fit to measured intermetallics also finds, with a wide scatter. That changes its energy above the hull only where elemental Sn is a competing phase."], "values": {"formation_energy_eV_per_atom": -0.391, "energy_above_hull_meV_per_atom": 58, "cohesive_energy_eV_per_atom": 3.11, "band_gap_eV": 0.0, "states_at_fermi_level_per_eV_per_atom": 0.24, "unenhanced_sommerfeld_coefficient_mJ_per_K2_per_mol_of_atoms": 0.56, "density_g_per_cm3": 5.8, "volume_Å3_per_atom": 23.8, "magnetic_order": "none", "formation_energy_with_spin_orbit_eV_per_atom": -0.392, "band_gap_with_spin_orbit_eV": 0.0, "states_at_fermi_level_with_spin_orbit_per_eV_per_atom": 0.24, "dimensions_of_bonding": 3, "is_polar": true, "nearest_neighbours_Å": {"Ga–Ga": 2.58, "Ga–Sn": 2.69, "Sr–Ga": 3.37}, "neighbours": {"Sr": "12 Ga at 3.37 to 3.75 Å and 4 Sn at 3.58 Å [1 more Sn at 4.04 Å]", "Ga1": "4 Ga (2 at 2.58 and 2 at 2.67 Å), 1 Sn at 2.69 Å and 4 Sr at 3.65 Å", "Ga2": "2 Ga at 2.67 Å, 2 Sn at 2.77 Å and 4 Sr (2 at 3.37 and 2 at 3.75 Å) [4 more Ga at 3.36 Å]", "Ga3": "2 Ga at 2.58 Å, 2 Sn at 2.83 Å and 4 Sr (2 at 3.50 and 2 at 3.62 Å) [4 more Ga at 3.36 Å]", "Sn": "5 Ga (1 at 2.69, 2 at 2.77 and 2 at 2.83 Å) and 4 Sr at 3.58 Å [1 more Sr at 4.04 Å]"}, "lowest_mixture_of_other_formulas": [{"formula": "SrGa4", "space_group": "I4/mmm", "share_of_atoms": 0.75, "formation_energy_eV_per_atom": -0.479, "structure_is_from": "the Materials Project"}, {"formula": "SrSn2", "space_group": "P6_3mc", "share_of_atoms": 0.15, "formation_energy_eV_per_atom": -0.604, "structure_is_by_analogy": true}, {"formula": "Sn", "share_of_atoms": 0.1}], "energy_above_that_mixture_meV_per_atom": 58}, "structure": {"cell": {"a": 4.559, "b": 4.924, "c": 10.602}, "sites": [["Sr", "2a", 0, 0, 0], ["Ga", "2a", 0, 0, 0.3645], ["Ga", "2b", 0, 0.5, 0.2664], ["Ga", "2b", 0, 0.5, 0.7503], ["Sn", "2a", 0, 0, 0.6185]], "relaxed_in": "r²SCAN", "before_relaxation": {"source": "a calculated one from the Alexandria database", "space_group": "Imm2", "cell": {"a": 4.503, "b": 5.062, "c": 10.798}, "sites": [["Sr", "2a", 0, 0, 0], ["Ga", "2a", 0, 0, 0.3642], ["Ga", "2b", 0, 0.5, 0.2705], ["Ga", "2b", 0, 0.5, 0.7437], ["Sn", "2a", 0, 0, 0.6169]]}}, "notes_on_the_results": {"notes": ["No moments survive from a start with parallel spins."]}, "run_times": {"relaxation_and_ground_state": ["The learned potential PET-MAD, first guess at the structure, which DFT may not use (5 atoms): 16 s on 4 vCPUs (AMD EPYC).", "r²SCAN single point, 3 runs (5 atoms): from 6 s (256 k-points, light settings) to 10 s (256 k-points, spin-polarised, light settings) on 4 vCPUs (AMD EPYC), summing to 24 s.", "r²SCAN relaxation, 2 runs (5 atoms, 320 k-points): 26 s (5 steps) and 29 s (8 steps) on 4 vCPUs (AMD EPYC).", "r²SCAN relaxation (5 atoms, 864 k-points, 7 steps): 15 s on 16 vCPUs (AMD EPYC).", "r²SCAN single point with band energies (5 atoms, 432 k-points, bands at 326 k-points): 10 s on 16 vCPUs (AMD EPYC).", "r²SCAN single point with density of states (5 atoms, 147 k-points, 1,176-point k-mesh for the density of states): 25 s on 4 vCPUs (AMD EPYC).", "r²SCAN+SOC single point with density of states (5 atoms, 147 k-points, 1,176-point k-mesh for the density of states): 16 s on 16 vCPUs (AMD EPYC).", "Together these used 19 vCPU-minutes."]}}